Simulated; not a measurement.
{"formula": "Pu2O2S", "space_group": "P-3m1", "property": "band gap", "method": {"name": "HSE06, without phonons or spin–orbit coupling", "program": "dft", "known_error": "We have no test on such magnets, and in our tests on four magnetic dioxides of actinides HSE06 missed the measured gap by 0.3 eV on average."}, "notes": ["Whether the gap is direct is judged in the zone of the magnetic cell, which is 4 times as large as the crystal's primitive cell and folds its bands.", "HSE06 with spin–orbit coupling isn't set up here for magnets.", "Spin–orbit coupling, which is left out, splits a partly filled f shell, and may change this gap markedly.", "The remaining notes are on the crystal's structure and ground state.", "A partly filled 5f shell has several states in r²SCAN, and a calculation can end in one that is up to 0.1 eV per atom above the lowest, with another gap and another ranking of the magnetic orders.", "r²SCAN puts the filled 5f levels of plutonium too high and the empty ones too low, so the real gap may be much wider than r²SCAN's, as it was by 1.5 to 2 eV in our tests of three dioxides.", "The ground state's two gaps alone don't show whether spin–orbit coupling has inverted the bands.", "r²SCAN can choose the wrong magnetic order, or give one to a crystal that really has none."], "caution": "The crystal's structure or ground state is in some doubt; see the notes after the results.", "structure": {"cell": {"a": 3.917, "c": 6.78}, "sites": [["Pu", "2d", "1/3", "2/3", 0.2791], ["O", "2d", "1/3", "2/3", 0.6251], ["S", "1a", 0, 0, 0]], "relaxed_in": "r²SCAN", "starting_structure": "a measured one from the Crystallography Open Database"}, "values": {"band_gap_eV": 2.28, "gap_type": "direct", "least_direct_gap_eV": 2.28, "band_gap_with_spin_orbit_eV": null}, "ground_state": {"method": "r²SCAN", "program": "dft", "energy_above_hull_meV_per_atom": 0, "band_gap_eV": 0.29, "band_gap_with_spin_orbit_eV": 0.15, "magnetic_order": "antiferromagnetic"}, "notes_on_the_results": {"notes": ["The remaining notes are on the crystal's structure and ground state.", "The ground state's moments on plutonium are the spins alone, without the orbital moments that spin–orbit coupling brings. The real moments on plutonium, and their order, may be quite different, or they may vanish.", "In its magnetic order, a distortion strains the crystal by up to 0.2% and shifts atoms by up to 0.05 Å, which is averaged out in the structure that is given."]}, "run_times": {"this_property": ["HSE06 single point with band energies, 2 runs (20 atoms, 3×3×3 k-mesh, bands at 7 k-points, spin-polarised): 28 to 33 min each on 16 vCPUs (AMD EPYC).", "PBEsol+U single point, 2 runs (20 atoms, 8 k-points, spin-polarised): 16 s to 3.0 min each on 4 vCPUs (AMD EPYC).", "PBEsol+U search for the lowest filling of the orbitals (20 atoms, 8 k-points, spin-polarised, light settings): 6.4 min on 4 vCPUs (Intel Xeon).", "Together these used 17 vCPU-hours."]}}